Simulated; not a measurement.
{"formula": "WFeB2", "space_group": "Amm2", "property": "Bader charges", "method": {"name": "r²SCAN, with Bader's analysis of the density", "program": "our DFT code", "known_error": "In our tests on over 100 crystals, our DFT code's and VASP's mean charges of an element differed by 0.01 e in the median, and by about 0.3 e at most, in perchlorates, where our DFT code's match a calculation with all the electrons."}, "notes": ["Sites are numbered by element in the order of the structure's list, and are given only where an element's atoms differ by 0.05 e or more.", "A Bader charge is not an oxidation state: in a salt it's usually smaller, and in an alloy it also counts how the atoms share the space.", "Our own script averages the atoms' charges, and gives any maximum of the density on a bond between two like atoms of a non-metal or metalloid to those atoms.", "Electrons between the atoms, as in an electride, count as an atom's unless the density has a maximum there.", "The values leave out spin–orbit coupling.", "The remaining notes are on the crystal's structure and ground state.", "r²SCAN puts the magnetic metals Cr, Fe and Co too low in energy beside many of their compounds, so one that has been made can seem unstable, most of all where that element is among its competing phases.", "r²SCAN can give a metal moments that are too large, or that the real one lacks, and can choose the wrong order."], "caution": "The crystal's structure or ground state is in some doubt; see the notes after the results.", "values": {"mean_charges_e": {"W": 0.91, "Fe": 0.53, "B": -0.72}, "charges_of_unlike_sites_e": {"B1": -0.62, "B2": -0.81}, "mean_basin_volumes_Å3": {"W": 12.6, "Fe": 9.2, "B": 7.8}}, "structure": {"cell": {"a": 3.023, "b": 3.099, "c": 8.01}, "sites": [["W", "2a", 0, 0, 0], ["Fe", "2b", 0.5, 0, 0.2874], ["B", "2a", 0, 0, 0.715], ["B", "2b", 0.5, 0, 0.5864]], "relaxed_in": "r²SCAN", "starting_structure": "a calculated one from the Alexandria database"}, "ground_state": {"method": "r²SCAN", "program": "our DFT code", "energy_above_hull_meV_per_atom": 59, "magnetic_order": "ferromagnetic", "kind_of_order_is_decided_in_this_method": false}, "notes_on_the_results": {"notes": ["The remaining notes are on the crystal's structure and ground state.", "The magnetic order is undecided, since the lowest states are too close to rank with confidence."]}, "run_times": {"this_property": ["Our DFT code, r²SCAN single point with Bader charges (4 atoms, 5,400 k-points, spin-polarised): 36 s on 16 vCPUs (AMD EPYC)."]}}